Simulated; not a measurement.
{"formula": "CaLaAuTe3", "space_group": "P2_1/m", "property": "relaxed structure and formation energy", "method": {"name": "r²SCAN+rVV10", "program": "dft"}, "notes": ["The values with spin–orbit coupling rest on a further run, with no atom moved. All the others leave it out.", "The hull is built from a list of measured and predicted phases of these elements, in the same method. Most of those were relaxed by a learned potential and then loosely by DFT, which in a few left the potential's cell as it was.", "In our tests the cohesive energies of 22 transition metals missed by 0.4 eV per atom on average, and a compound carries its elements' errors in proportion.", "A label such as Te1 counts that element's sites, in the structure's order.", "Our list of phases has no other structure of this formula, so none was compared.", "Without spin–orbit coupling, a narrow gap in r²SCAN+rVV10 of a compound of Sb, Te, Hg or Tl can be too wide as well as too narrow."], "caution": "Some of these results are doubtful; see the notes after them.", "structure": {"cell": {"a": 8.676, "b": 4.357, "c": 10.254, "beta": 101.86}, "sites": [["Ca", "2e", 0.2036, 0.25, 0.2774], ["La", "2e", 0.6841, 0.25, 0.1733], ["Au", "2e", 0.0914, 0.25, 0.5837], ["Te", "2e", 0.0553, 0.25, 0.8472], ["Te", "2e", 0.5902, 0.25, 0.8459], ["Te", "2e", 0.7304, 0.25, 0.4863]], "relaxed_in": "r²SCAN+rVV10", "before_relaxation": {"source": "a calculated one from the Open Quantum Materials Database", "space_group": "P2_1/m", "cell": {"a": 8.56, "b": 4.387, "c": 10.475, "beta": 103.01}, "sites": [["Ca", "2e", 0.2216, 0.25, 0.2873], ["La", "2e", 0.6879, 0.25, 0.1737], ["Au", "2e", 0.1038, 0.25, 0.5831], ["Te", "2e", 0.0452, 0.25, 0.8355], ["Te", "2e", 0.5915, 0.25, 0.8528], ["Te", "2e", 0.7154, 0.25, 0.4808]]}}, "values": {"formation_energy_eV_per_atom": -1.367, "energy_above_hull_meV_per_atom": 96, "cohesive_energy_eV_per_atom": 4.33, "band_gap_eV": 0.58, "gap_is_direct": false, "least_direct_gap_eV": 0.62, "density_g_per_cm3": 6.64, "volume_Å3_per_atom": 31.61, "magnetic_order": "none", "formation_energy_with_spin_orbit_eV_per_atom": -1.358, "band_gap_with_spin_orbit_eV": 0.51, "least_direct_gap_with_spin_orbit_eV": 0.59, "dimensions_of_bonding": 3, "is_polar": false, "nearest_neighbours_Å": {"Au–Te": 2.78, "La–Te": 3.15, "Ca–Te": 3.2}, "neighbours": {"Ca": "6 Te (2 at 3.20, 2 at 3.22 and 2 at 3.24 Å) and 1 Au at 3.47 Å [CaTe₆ trigonal prism]", "La": "6 Te at 3.15 to 3.29 Å and 2 Au at 3.57 Å [LaTe₆ octahedron, angles 85 to 97°]", "Au": "4 Te (1 at 2.78, 2 at 2.85 and 1 at 3.09 Å), 2 Au at 3.01 Å, 1 Ca at 3.47 Å and 2 La at 3.57 Å", "Te1": "1 Au at 2.78 Å, 2 La at 3.18 Å and 2 Ca at 3.20 Å", "Te2": "3 La (2 at 3.20 and 1 at 3.29 Å) and 2 Ca at 3.24 Å", "Te3": "3 Au (2 at 2.85 and 1 at 3.09 Å), 1 La at 3.15 Å and 2 Ca at 3.22 Å"}, "lowest_mixture_of_other_formulas": [{"formula": "LaTe2", "space_group": "P4bm", "share_of_atoms": 0.5, "formation_energy_eV_per_atom": -1.642, "structure_is_from": "the Materials Project"}, {"formula": "CaTe", "space_group": "Fm-3m", "share_of_atoms": 0.333, "formation_energy_eV_per_atom": -1.927, "structure_is_from": "the Materials Project"}, {"formula": "Au", "share_of_atoms": 0.167}], "energy_above_that_mixture_meV_per_atom": 96}, "notes_on_the_results": {"notes": ["DFT reaches this structure both by itself and after a learned potential has taken the relaxation's first steps. No distortion of lower symmetry was looked for, except any that an order of spins or orbitals brings, so the crystal may be unstable against one.", "With a gap as narrow as this crystal's, r²SCAN+rVV10 can put the wrong valley lowest, as it does in Ge.", "Through its 6 Te, Ca shares faces with 2 Ca, edges with 2 La and 3 Au, and corners with 8 La and 2 Au. Through its 6 Te, La shares edges with 2 Ca, 4 La and 2 Au, and corners with 8 Ca and 1 Au. Through its 4 Te, Au shares edges with 3 Ca, 2 La and 2 Au, and corners with 2 Ca, 1 La and 2 Au (Au–Te–Au 100°).", "The formation energy is relative to fcc Ca, double hcp La, fcc Au and trigonal Te.", "No moments survive from a start with parallel spins.", "The band gap is indirect, from Γ to the zone-boundary point k = (0, 0, 0.5). The least direct gap lies at the zone-boundary point k = (0, 0, 0.5). Here k is in the reciprocal axes of the conventional cell."], "on_the_method": {"known_error": "On compounds with a large volume per atom in our tests, it missed measured formation enthalpies by 0.06 eV per atom and volumes by 1.7% on average. Its competing phases and elements may have used any of our builds. Put on one zero, their energies agreed within 0.13 meV per atom in nine of ten, but about one magnetic run in fifty ended in another state."}}, "run_times": {"relaxation_and_ground_state": ["The learned potential PET-MAD, first guess at the structure, which DFT may not use (12 atoms): 16 s on 4 vCPUs (Intel Xeon).", "r²SCAN+rVV10 single point, 3 runs (12 atoms): from 17 s (36 k-points) to 29 s (30 k-points, spin-polarised) on 4 vCPUs (AMD EPYC), summing to 72 s.", "r²SCAN+rVV10 single point, 3 runs (12 atoms): from 8 s (100 k-points) to 10 s (128 k-points) on 16 vCPUs (AMD EPYC), summing to 27 s.", "r²SCAN+rVV10 relaxation, 2 runs (12 atoms): 13 s (30 k-points, 6 steps) and 14 s (48 k-points, 7 steps) on 16 vCPUs (AMD EPYC).", "r²SCAN+rVV10 single point with band energies, 2 runs (12 atoms, 60 k-points): 8 s (bands at 10 k-points) and 15 s (bands at 92 k-points) on 16 vCPUs (AMD EPYC).", "r²SCAN+rVV10+SOC single point with band energies (12 atoms, 36 k-points, bands at 14 k-points): 19 s on 16 vCPUs (AMD EPYC).", "Together these used 31 vCPU-minutes."]}}